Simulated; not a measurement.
{"formula": "Cu2AsO4", "space_group": "I4_1/amd", "property": "optical response and colour of a metal", "method": {"name": "r²SCAN+U (U = 3 eV on Cu)", "program": "dft", "known_error": "In our tests on 21 metals, its reflectance near 633 nm missed the measured one by 4 percentage points in the median, but by 19 to 28 in copper, TiN and AuAl₂, and in an earlier test by 38 in VN."}, "notes": ["The spectrum is that of independent particles, without local fields or spin–orbit coupling. The free electrons' damping isn't calculated, but taken as 0.1 eV. The transitions between bands are smeared by 0.1 eV, and their lifetimes, which would smooth peaks and dips, are left out.", "A reflectance is a flat surface's at normal incidence, and the colour is that of its mirror reflection in daylight. They and ε are means over polarisations. The film is free-standing and has that mean ε, and the sunlight is AM1.5G. The sphere is far smaller than the wavelength, and a value for a range is a mean over photon energy.", "r²SCAN+U puts the filled d bands of Cu too high, so any transitions from them begin too low, in a true metal by some tenths of an eV. These are the figures of the magnetic order that is given, and can change much with that order. The plasma energy and colour can be far off if the moments are false.", "The lowest plasmon is taken as the first energy at which ε₁ rises through zero with an ε₂ under 2, or under 5 if that zero is sharp. The strongest peak of energy loss can lie far higher.", "The remaining notes are on the crystal's structure and ground state.", "r²SCAN+U can choose the wrong magnetic order, or give one to a crystal that really has none."], "caution": "The crystal's structure or ground state is in some doubt; see the notes after the results.", "values": {"unscreened_plasma_energy_of_free_electrons_eV": 1.99, "least_unscreened_plasma_energy_over_polarisations_eV": 0.39, "polarisation_of_plasmon_and_onset": "across c", "lowest_plasmon_eV": 1.23, "interband_onset_eV": null, "width_of_clear_window_above_plasmon_eV": 1.08, "reflectance_percent": {"450 nm": 14, "550 nm": 14, "633 nm": 11, "650 nm": 11}, "permittivity_at_633_nm": {"ε1": 4.1, "ε2": 0.15}, "interband_ε2": {"0.5 eV": 3.3, "0.75 eV": 0.04, "1 eV": 0.0, "1.25 eV": 0.01, "1.5 eV": 0.02, "2 eV": 0.15, "3 eV": 1.2, "5 eV": 2.9}, "colour_CIELAB": {"L*": 43, "a*": -2, "b*": -2, "C*": 3}, "sunlight_absorbed_by_an_opaque_piece_percent": 78, "daylight_through_a_10_nm_film_percent": 89, "width_of_hyperbolic_range_eV": 0.83, "absorption_of_a_small_sphere_in_water_um2_per_um3": {"400 to 700 nm": 3.5, "700 to 1350 nm": 10}, "mean_interband_ε2_from_800_to_2500_nm": 0.3}, "structure": {"origin_choice": 2, "cell": {"a": 5.662, "c": 9.699}, "sites": [["Cu", "8c", 0, 0, 0], ["As", "4b", 0, 0.25, 0.375], ["O", "16h", 0, -0.0023, 0.7257]], "relaxed_in": "r²SCAN+U (U = 3 eV on Cu)", "starting_structure": "a calculated one from the Open Quantum Materials Database"}, "ground_state": {"method": "r²SCAN+U", "program": "dft", "energy_above_hull_meV_per_atom": 59, "magnetic_order": "ferromagnetic", "kind_of_order_is_decided_in_this_method": false}, "notes_on_the_results": {"notes": ["The free electrons' plasma energy is 1.99 eV (2.4 across c and 0.4 along c). The plasmon is given for light polarised across c, where the crystal conducts best. With the transitions between bands, the lowest plasmon lies at 1.23 eV, where that polarisation's ε₁ rises through zero and ε₂, with the free electrons' part, is 0.31. By axis, the lowest plasmons are: 1.23 eV across c and none under 8 eV (a zero at 0.29 eV is too damped) along c.", "Up to 8 eV, the mean ε₂ of the transitions between bands has a local peak of 3.4 at 4.7 eV. For light polarised across c, the ε₂ of the transitions between bands is already over 1 at 0.3 eV, the lowest energy that is looked at, so no onset is given. But it falls under 1 higher up. Counting only energies below 5 eV, it stays there longest from 0.64 eV, and that stretch ends at 2.32 eV. It stays under 1 from the plasmon up to 2.32 eV, which is a clear window of 1.08 eV.", "At 633 nm, depending on the polarisation, it reflects 10% across c and 14% along c, a contrast of 4 points.", "Between 0.5 and 5 eV, a small sphere of it in water absorbs with its most prominent peak at 0.95 eV, where its cross-section for each volume is 100 μm² per μm³ and ε is −3.5 + 0.67i for the polarisation that absorbs most. The sphere's plasmon needs ε₁ near −3.5 and a small ε₂.", "From 0.36 eV to 1.19 eV the crystal is hyperbolic: ε₁ is negative for one polarisation and positive for another, and in both larger in size than ε₂. The loss matters least at 0.76 eV, where ε is −8.5 + 1.3i across c and 3.6 + 0.05i along c. Its lower end is set by the positive ε₁, and just beyond it ε is 1.3 + 1.4i along c. Its upper end is set by the negative ε₁, and just beyond it ε is −0.27 + 0.34i across c.", "The remaining notes are on the crystal's structure and ground state.", "Another structure of this formula, one built by analogy with a form of Cu₂PO₄, in space group P-1, lies 31 meV per atom below the crystal.", "The magnetic order is undecided, since the lowest states are too close to rank with confidence.", "The crystal comes out as a metal with its U, which suits insulators: a U favours moments, and an order of charges or orbitals that would open a gap can be missed."]}, "run_times": {"this_property": ["r²SCAN+U single point with independent-particle optics (14 atoms, 600 k-points, 130 bands, k·p interpolation between the k-points, spin-polarised): 72 s on 16 vCPUs (Intel Xeon)."]}}